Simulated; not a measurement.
{"title": "SiH₃CH₃(g) → SiH₂CH₃* + H*, at the two atoms of one dimer (bare Si and bare Si) on Si(001)-2×1, with one Sn atom just under the site", "sort": "dissociative adsorption", "process": "epitaxy on Si from the vapour, or its doping, pretreatment or contamination", "equation": "SiH₃CH₃(g) → SiH₂CH₃* + H*", "surface": "Si(001)-2×1, with one Sn atom just under the site: rows of dimers, eight to a cell. It is clean. The site is the two atoms of one dimer (Si and Si), which are bare. In the equation, * marks a group on the surface.", "molecules": ["methylsilane"], "series": [{"series": "dissociative adsorption, as a guest atom changes (reaction: SiH₃CH₃(g) → SiH₂CH₃* + H*; crystal: Si; face: (001)-2×1; cover of the other sites: none; at the two atoms of one dimer (bare Si and bare Si))", "what_changes": "a guest atom", "here": "with one Sn atom just under the site"}, {"series": "dissociative adsorption, as the reaction changes (crystal: Si; face: (001)-2×1; cover of the other sites: none; a guest atom: with one Sn atom just under the site; at the two atoms of one dimer (bare Si and bare Si))", "what_changes": "the reaction", "here": "SiH₃CH₃(g) → SiH₂CH₃* + H*"}], "method": {"slab": "The slab has 7 atomic layers, and was built at the bulk's r²SCAN+rVV10 lattice constants. Its lowest two layers are held, as is the underside's ending of H. The top's reconstruction and cover were chosen, and weren't tested against others. For this record DFT relaxed all but the 64 held atoms of the slab's 144 (SnSi₁₁₁H₃₂), in a periodic cell of 15.37 by 15.37 Å at 90° (2.36 nm²) that is 27.5 Å high.", "dft": "Plane-wave PAW DFT in our DFT code, with a cutoff of 510 eV (around which the plane waves fade out), the single k-point (0.25, 0.25), Gaussian smearing of 0.02 eV and a dipole correction. Each gas is one molecule in a box, at the same cutoff. Structures were converged on r²SCAN+rVV10's own forces, to 0.03 eV/Å unless a doubt says otherwise, by our optimiser, in which a learned potential only chooses the next point. Each energy is then a single point with a search for lower electronic states, magnetic ones included. The values in HSE06-D3(BJ), rev-vdW-DF2 and RPBE are such single points on r²SCAN+rVV10's structures, and not those methods' own minima or saddles. RPBE has no dispersion term, so can put a state that dispersion binds, as it does a large adsorbed molecule, far too high.", "search": "Paths were searched with the potential PET-MAD (PET-MAD-S 1.6, learned from r²SCAN without spin), with D3(BJ) added. From 2 choices of reacting atoms it relaxed 220 poses with the bonds half made, tried to climb from 36 of them to saddles, and drove the bonds from 20 other starts, and found 15 paths, repeats included. Some of those tries were on this slab with its other bare atoms of group IV capped by H, since the potential can let them catch the fragments. A saddle from there was only a first guess on the bare slab. 5 of the lowest paths were then tried in DFT. The record gives one that runs downhill from the gas if there is one, and otherwise the lowest, preferring those without side reactions. Each saddle has a negative curvature in DFT, and was followed down on both sides. A lower path, or another reaction altogether, may exist. Any barrier between the gas and the path's start wasn't searched for in DFT.", "zero_point_terms": "They are harmonic, from the vibrations of 14 atoms at and around the reacting bonds, with all the others held. Each is for r²SCAN+rVV10's own states, and needn't suit a method whose value is between others. ", "warnings": "The optimiser's points go through the program's interface for dynamics, which can warn of a trajectory's energy whenever the search jumps to an unrelated structure. A real change of electronic state at a given structure shows against its single point, and is then listed as a doubt."}, "known_errors": ["This sort of step missed our check against measurements. Against 3 measured activation energies of hydrides' and HCl's sticking on Si(001) and Ge(001), with zero-point terms added and the lowest of our mechanisms for each, r²SCAN+rVV10 was off by 0.33 eV on average (98% of their mean size), and too low in each. On the same structures the error was 0.26 eV (77%) in HSE06-D3(BJ), 0.21 eV (62%) in rev-vdW-DF2, 0.19 eV (57%) in RPBE. An apparent activation energy of sticking is only a rough measure of the saddle's energy from the gas.", "In 94 random steps of this kind, a second search with two to four times the tries found a path more than 0.1 eV lower, or one with no barrier, in 6, where barriers averaged 1.0 eV. Six slower ones hadn't ended, and neither search can find a mechanism that wasn't among its routes.", "On our structures, mostly of non-metals, VASP's single points repeated 133 of r²SCAN+rVV10's barriers to 0.008 eV on average (1% of their mean size), and 159 reaction energies to 0.012 eV (1%). A finer k-mesh moved such values by under 0.01 eV on average (under 1%), and by 0.17 eV at most.", "Energies are electronic ones, extrapolated to no smearing, with no zero-point, thermal or entropy terms and no spin–orbit coupling. They hold for this slab and coverage, and the slab's size wasn't varied for this case."], "reacting_bonds": {"site_and_mechanism": "SiH₂CH₃ goes to a surface Si atom and H to the other", "bonds_to_form": ["Si145–Si12", "H150–Si11"], "bonds_to_break": ["Si145–H150"]}, "outcome": "One saddle was found on the path.", "values": [{"quantity": "barrier", "definition": "The energy of the saddle less that of the adsorbed complex. The path itself starts 0.04 eV above the latter, and no barrier between those two was calculated.", "eV": {"r²SCAN+rVV10": 0.28, "HSE06-D3(BJ)": 0.36, "rev-vdW-DF2": 0.38, "RPBE": 0.2}, "agreement": "The slab's 3 methods with dispersion span 0.10 eV, or 36% of r²SCAN+rVV10's value.", "zero_point_term_to_add_eV": {"r²SCAN+rVV10": -0.02}}, {"quantity": "saddle's energy from the gas", "definition": "The energy of the saddle less that of the reactants apart. It's negative where the saddle lies below the gas's level.", "eV": {"r²SCAN+rVV10": -0.32, "HSE06-D3(BJ)": -0.38, "rev-vdW-DF2": -0.17, "RPBE": 0.28}, "agreement": "The slab's 3 methods with dispersion agree on the sign, and span 0.21 eV, or 66% of r²SCAN+rVV10's value. RPBE, without dispersion, has the opposite sign to r²SCAN+rVV10.", "zero_point_term_to_add_eV": {"r²SCAN+rVV10": 0.01}}, {"quantity": "reverse barrier", "definition": "The energy of the saddle less that of the path's end.", "eV": {"r²SCAN+rVV10": 2.02, "HSE06-D3(BJ)": 2.02, "rev-vdW-DF2": 1.92, "RPBE": 1.91}, "agreement": "The slab's 3 methods with dispersion span 0.10 eV, or 5% of r²SCAN+rVV10's value.", "zero_point_term_to_add_eV": {"r²SCAN+rVV10": -0.04}}, {"quantity": "largest rise", "definition": "Each method's own largest rise from one state to a later one, between the reactants and the products, among the states that it calculated. In r²SCAN+rVV10 it's from the adsorbed complex to the saddle.", "eV": {"r²SCAN+rVV10": 0.28, "HSE06-D3(BJ)": 0.36, "rev-vdW-DF2": 0.38, "RPBE": 0.28}, "agreement": "The slab's 3 methods with dispersion span 0.10 eV, or 36% of r²SCAN+rVV10's value.", "zero_point_term_to_add_eV": {"r²SCAN+rVV10": -0.02}}, {"quantity": "adsorption energy", "definition": "The energy of the adsorbed complex less that of the reactants apart. It's negative where the gas binds, before it reacts. Only places near the reacting sites were searched.", "eV": {"r²SCAN+rVV10": -0.6, "HSE06-D3(BJ)": -0.74, "rev-vdW-DF2": -0.55, "RPBE": 0.08}, "agreement": "The slab's 3 methods with dispersion agree on the sign, and span 0.19 eV, or 32% of r²SCAN+rVV10's value. RPBE, without dispersion, has the opposite sign to r²SCAN+rVV10.", "zero_point_term_to_add_eV": {"r²SCAN+rVV10": 0.02}}, {"quantity": "reaction energy", "definition": "The energy of the path's end less that of the reactants apart. It's negative where the step releases energy. The product is the minimum in which this path ends, and may not be the lowest.", "eV": {"r²SCAN+rVV10": -2.33, "HSE06-D3(BJ)": -2.4, "rev-vdW-DF2": -2.09, "RPBE": -1.63}, "agreement": "The slab's 3 methods with dispersion agree on the sign, and span 0.31 eV, or 13% of r²SCAN+rVV10's value. RPBE, without dispersion, has the same sign as r²SCAN+rVV10.", "zero_point_term_to_add_eV": {"r²SCAN+rVV10": 0.04}}], "rate_constants": {"about": "log₁₀ of rates in s⁻¹ over one saddle at one site, by harmonic transition-state theory. Each takes its method's energies, and r²SCAN+rVV10's quantum vibrations of the atoms that the zero-point terms cover, with those under 50 cm⁻¹ raised to that. The spread is that of the methods with dispersion. It isn't the whole error, since tunnelling, other paths, anharmonic motion and the other atoms' entropy are left out. None is given where a barrier is too low for the theory, or from a molecule that the method binds by under 3kT. They haven't been checked against measurements, and aren't rates of growth or etching.", "tables": [{"of": "From the gas over the saddle. It's for a free site and an ideal gas at 1 Torr, and holds while adsorbed molecules mostly desorb again. None is given where they would mostly fill the site.", "rates": [{"celsius": 400, "log10_per_second": {"r²SCAN+rVV10": 3.7, "HSE06-D3(BJ)": 4.2, "rev-vdW-DF2": 2.6, "RPBE": -0.8}, "spread_in_decades": 1.6}, {"celsius": 600, "log10_per_second": {"r²SCAN+rVV10": 3.3, "HSE06-D3(BJ)": 3.7, "rev-vdW-DF2": 2.5, "RPBE": -0.1}, "spread_in_decades": 1.2}, {"celsius": 800, "log10_per_second": {"r²SCAN+rVV10": 3.1, "HSE06-D3(BJ)": 3.4, "rev-vdW-DF2": 2.4, "RPBE": 0.3}, "spread_in_decades": 1.0}, {"celsius": 1000, "log10_per_second": {"r²SCAN+rVV10": 3.0, "HSE06-D3(BJ)": 3.3, "rev-vdW-DF2": 2.4, "RPBE": 0.6}, "spread_in_decades": 0.9}]}, {"of": "From the adsorbed complex over the saddle. The molecule can desorb instead, so this doesn't rank gases by how readily they react. ", "rates": [{"celsius": 400, "log10_per_second": {"r²SCAN+rVV10": 10.2, "HSE06-D3(BJ)": 9.7, "rev-vdW-DF2": 9.6, "RPBE": null}, "spread_in_decades": 0.6}, {"celsius": 600, "log10_per_second": {"r²SCAN+rVV10": 10.7, "HSE06-D3(BJ)": 10.3, "rev-vdW-DF2": 10.2, "RPBE": null}, "spread_in_decades": 0.5}, {"celsius": 800, "log10_per_second": {"r²SCAN+rVV10": 11.0, "HSE06-D3(BJ)": 10.6, "rev-vdW-DF2": 10.6, "RPBE": null}, "spread_in_decades": 0.4}, {"celsius": 1000, "log10_per_second": {"r²SCAN+rVV10": 11.2, "HSE06-D3(BJ)": 10.9, "rev-vdW-DF2": 10.8, "RPBE": null}, "spread_in_decades": 0.4}]}, {"of": "Backwards from the path's end over the saddle.", "rates": [{"celsius": 400, "log10_per_second": {"r²SCAN+rVV10": -2.1, "HSE06-D3(BJ)": -2.2, "rev-vdW-DF2": -1.4, "RPBE": -1.3}, "spread_in_decades": 0.8}, {"celsius": 600, "log10_per_second": {"r²SCAN+rVV10": 1.3, "HSE06-D3(BJ)": 1.3, "rev-vdW-DF2": 1.9, "RPBE": 1.9}, "spread_in_decades": 0.6}, {"celsius": 800, "log10_per_second": {"r²SCAN+rVV10": 3.5, "HSE06-D3(BJ)": 3.4, "rev-vdW-DF2": 3.9, "RPBE": 3.9}, "spread_in_decades": 0.5}, {"celsius": 1000, "log10_per_second": {"r²SCAN+rVV10": 4.9, "HSE06-D3(BJ)": 4.9, "rev-vdW-DF2": 5.3, "RPBE": 5.3}, "spread_in_decades": 0.4}]}]}, "notes": ["HSE06-D3(BJ)'s values are less sure, since the program warned of the surface before the step, the saddle, the path's end and the adsorbed complex (dispersion reference change)."], "states": {"about": "All of these are r²SCAN+rVV10's, unless a key names another method. An atom's number is its place in the cell, and a bonded neighbour is any atom within about 1.3 times the sum of the covalent radii, which at a saddle can be a mere contact. Energies count from the surface before the step, with any arriving gas far away. An imaginary wavenumber is from DFT's curvature along a direction that the optimiser's model gave, so its size is a lower limit. Stiff vibrations are the harmonic ones above 1300 cm⁻¹, of the atoms around the reacting bonds alone. Bader's charges are left out where their basins were doubtful, and on a slab with covalent bonds between like atoms, where their signs can mislead. Löwdin's are on another scale, and are too positive by the electrons that their orbitals miss, as their mean shows. A slab's gap and edges are those of the whole thin slab at its k-points, surface states and underside included, so they aren't the material's own. Those points omit Γ, so they can overstate even the slab's gap, and serve only to compare states. Where a molecule has no bound empty level, its LUMO is a state of its box. The dipole is the whole cell's, and is positive where its positive end is on top.", "in_order": [{"state": "the surface before the step", "is": "a minimum", "bonded_neighbours_Å": {"Si11": "Si27 2.33, Si12 2.33, Sn23 2.53", "Si12": "Si11 2.33, Si28 2.38, Si24 2.39"}, "loewdin_charges_e": {"Si11": 0.18, "Si12": -0.12, "mean of all atoms": 0.04}, "gap_eV": {"r²SCAN+rVV10": 0.62, "HSE06-D3(BJ)": 1.0}, "band_edges_from_the_vacuum_eV": {"r²SCAN+rVV10": {"highest_filled": -5.36, "lowest_empty": -4.73}, "HSE06-D3(BJ)": {"highest_filled": -5.52, "lowest_empty": -4.52}}, "dipole_e_Å": -0.32}, {"state": "the arriving gas", "is": "a molecule of SiCH₆", "lengths_Å": {"Si145–H150": 1.48}, "stiff_vibrations_per_cm": [1457, 1458, 2216, 2217, 2221, 3039, 3117, 3118], "bonded_neighbours_Å": {"Si145": "H152 1.48, H151 1.48, H150 1.48, C146 1.87", "H150": "Si145 1.48"}, "loewdin_charges_e": {"Si145": 0.74, "H150": -0.1, "mean of all atoms": 0.04}, "homo_lumo_gap_eV": {"r²SCAN+rVV10": 8.06, "HSE06-D3(BJ)": 8.33}}, {"state": "the adsorbed complex", "is": "a minimum off the path, the lowest that was found with the gas whole, which may lie at another site", "energy_eV": -0.6, "lengths_Å": {"Si145–H150": 1.56, "H150–Si8": 1.75, "Si145–Si8": 3.11}, "stiff_vibrations_per_cm": [1430, 1433, 1875, 2241, 2263, 3028, 3109, 3120], "bonded_neighbours_Å": {"Si8": "H150 1.75, Si20 2.35, Si24 2.37, Si7 2.41", "Si145": "H152 1.48, H151 1.48, H150 1.56, C146 1.85", "H150": "Si145 1.56, Si8 1.75"}, "loewdin_charges_e": {"Si8": 0.24, "Si145": 0.86, "H150": -0.1, "mean of all atoms": 0.04}, "gap_eV": {"r²SCAN+rVV10": 0.62, "HSE06-D3(BJ)": 1.0}, "dipole_e_Å": 0.1, "other_bonds_since_the_reactants": "Si8–H150 formed"}, {"state": "the path's start", "is": "a minimum", "energy_eV": -0.56, "lengths_Å": {"Si145–Si12": 3.78, "H150–Si11": 1.74, "Si145–H150": 1.56}}, {"state": "the saddle", "is": "a saddle", "energy_eV": -0.32, "lengths_Å": {"Si145–Si12": 2.79, "H150–Si11": 1.58, "Si145–H150": 1.76}, "angles_deg": {"H150–Si145–Si12": 81, "Si145–H150–Si11": 114}, "imaginary_wavenumber_per_cm": 160, "stiff_vibrations_per_cm": [1438, 1449, 1781, 2131, 2188, 3022, 3094, 3131], "bonded_neighbours_Å": {"Si11": "H150 1.58, Si27 2.34, Si12 2.38, Si145 2.80, Sn23 2.57", "Si12": "Si28 2.36, Si24 2.38, Si11 2.38, Si145 2.79", "Si145": "H152 1.48, H151 1.50, H150 1.76, C146 1.86, Si12 2.79, Si11 2.80", "H150": "Si11 1.58, Si145 1.76"}, "loewdin_charges_e": {"Si11": 0.16, "Si12": -0.18, "Si145": 0.81, "H150": -0.04, "mean of all atoms": 0.04}, "gap_eV": {"r²SCAN+rVV10": 0.63, "HSE06-D3(BJ)": 1.01}, "dipole_e_Å": 0.04}, {"state": "the path's end", "is": "a minimum", "energy_eV": -2.33, "lengths_Å": {"Si145–Si12": 2.34, "H150–Si11": 1.49, "Si145–H150": 4.1}, "stiff_vibrations_per_cm": [1450, 1452, 2155, 2161, 2194, 3019, 3099, 3107], "bonded_neighbours_Å": {"Si11": "H150 1.49, Si27 2.35, Si12 2.40, Sn23 2.57", "Si12": "Si145 2.34, Si28 2.35, Si24 2.37, Si11 2.40", "Si145": "H151 1.49, H152 1.49, C146 1.87, Si12 2.34", "H150": "Si11 1.49"}, "loewdin_charges_e": {"Si11": 0.11, "Si12": 0.01, "Si145": 0.62, "H150": -0.04, "mean of all atoms": 0.04}, "gap_eV": {"r²SCAN+rVV10": 0.66, "HSE06-D3(BJ)": 1.04}, "dipole_e_Å": -0.11}]}, "structures": {"about": "Positions in Å of the reacting groups and the atoms that hold them, with the vacuum along +z. The slab is periodic in its plane, so two bonded atoms may be printed a cell apart. The minima and saddles are r²SCAN+rVV10's.", "the path's start": "Si11 8.70 7.83 14.84; Si12 11.04 7.73 15.33; Sn23 7.71 5.62 14.00; Si24 11.42 5.89 13.84; Si27 7.84 9.73 13.78; Si28 11.45 9.51 13.80; Si145 8.26 8.14 17.87; C146 8.83 6.46 18.39; H147 8.11 5.70 18.09; H148 9.80 6.22 17.95; H149 8.93 6.43 19.47; H150 7.88 8.09 16.36; H151 6.95 8.53 18.43; H152 9.26 9.23 18.00", "the saddle": "Si11 8.61 7.84 14.91; Si12 10.97 7.71 15.19; Sn23 7.72 5.61 13.99; Si24 11.43 5.82 13.81; Si27 7.83 9.75 13.79; Si28 11.45 9.54 13.79; Si145 9.53 8.23 17.53; C146 10.12 6.63 18.28; H147 9.62 5.78 17.81; H148 11.19 6.50 18.14; H149 9.87 6.62 19.35; H150 8.18 7.98 16.43; H151 8.35 8.66 18.33; H152 10.38 9.44 17.48", "the path's end": "Si11 8.46 7.86 15.17; Si12 10.85 7.73 15.04; Sn23 7.72 5.69 14.01; Si24 11.42 5.81 13.77; Si27 7.84 9.69 13.83; Si28 11.45 9.59 13.74; Si145 12.10 7.66 17.03; C146 11.98 5.98 17.85; H147 10.94 5.73 18.06; H148 12.40 5.21 17.21; H149 12.53 5.98 18.79; H150 8.03 7.99 16.59; H151 11.66 8.75 17.93; H152 13.51 7.94 16.62"}, "run_times": ["relaxations with the learned potential PET-MAD and D3(BJ) (144 atoms): 39 s on 8 vCPUs (AMD EPYC).", "r²SCAN+rVV10 relaxation in our DFT code, with the learned potential PET-MAD choosing the steps, 5 runs (144 to 152 atoms): 73 to 186 s each on 16 vCPUs (AMD EPYC).", "r²SCAN+rVV10 single point in our DFT code, with a search for lower electronic states, 8 runs (144 to 152 atoms): 196 to 399 s each on 16 vCPUs (AMD EPYC, Intel Xeon).", "search for the step's paths with the learned potential PET-MAD and D3(BJ), 2 runs (152 to 166 atoms): 2,044 to 4,249 s each on 16 vCPUs (AMD EPYC).", "r²SCAN+rVV10 relaxation of a molecule in our DFT code, with the learned potential PET-MAD choosing the steps (8 atoms): 19 s on 8 vCPUs (AMD EPYC).", "r²SCAN+rVV10 single point of a molecule in our DFT code, with a search for lower electronic states (8 atoms): 18 s on 8 vCPUs (AMD EPYC).", "r²SCAN+rVV10 search for saddles and their ends in our DFT code, with the learned potential PET-MAD choosing the steps (152 atoms): 1,973 s on 16 vCPUs (AMD EPYC).", "rev-vdW-DF2 single point of a molecule in our DFT code, with a search for lower electronic states (8 atoms): 14 s on 8 vCPUs (AMD EPYC).", "RPBE single point of a molecule in our DFT code, with a search for lower electronic states (8 atoms): 9 s on 8 vCPUs (AMD EPYC).", "HSE06-D3(BJ) single point of a molecule in our DFT code, with a search for lower electronic states (8 atoms): 14 s on 8 vCPUs (AMD EPYC).", "rev-vdW-DF2 single point in our DFT code, with a search for lower electronic states (144 atoms): 193 s on 16 vCPUs (Intel Xeon).", "RPBE single point in our DFT code, with a search for lower electronic states (144 atoms): 81 s on 16 vCPUs (AMD EPYC).", "HSE06-D3(BJ) single point in our DFT code, with a search for lower electronic states (144 atoms): 19 s on one H200.", "rev-vdW-DF2 single points on 3 structures in our DFT code, with a search for lower electronic states (152 atoms): 361 s on 16 vCPUs (Intel Xeon).", "RPBE single points on 3 structures in our DFT code, with a search for lower electronic states (152 atoms): 506 s on 16 vCPUs (Intel Xeon).", "HSE06-D3(BJ) single points on 3 structures in our DFT code, with a search for lower electronic states (152 atoms): 74 s on one H200.", "r²SCAN+rVV10 force constants by finite differences in our DFT code, 4 runs (144 to 152 atoms): 597 to 1,719 s each on 16 vCPUs (AMD EPYC).", "r²SCAN+rVV10 force constants by finite differences in our DFT code (8 atoms): 98 s on 8 vCPUs (AMD EPYC)."]}